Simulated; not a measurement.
{"formula": "Sr2YbI6", "space_group": "P-31m", "property": "relaxed structure and formation energy", "method": {"name": "r²SCAN+rVV10", "program": "our DFT code", "known_error": "On compounds with a large volume per atom in our tests, it missed measured formation enthalpies by 0.06 eV per atom and volumes by 1.7% on average. Its competing phases and elements may have used any of our builds. Put on one zero, their energies agreed within 0.13 meV per atom in nine of ten, but about one magnetic run in fifty ended in another state."}, "notes": ["A learned potential took the relaxation's first steps, and DFT finished it. No distortion of lower symmetry was looked for, except any that an order of spins or orbitals brings, so the crystal may be unstable against one.", "The values with spin–orbit coupling rest on a further run, with no atom moved. All the others leave it out. In our tests on six compounds, our DFT code and VASP differed by 0.01 eV per atom on average in the coupling's effect on the formation energy.", "The hull is built from a list of measured and predicted phases of these elements, in the same method. Most of those were relaxed by a learned potential and then loosely by DFT, which in a few left the potential's cell as it was.", "The formation energy is relative to fcc Sr (ferromagnetic in r²SCAN+rVV10, unlike the real metal; the moments lower that metal by about 8 meV per Sr atom), fcc Yb and solid I₂.", "Our list of phases has no other structure of this formula, so none was compared.", "r²SCAN binds trivalent Yb too weakly, by about 0.6 eV for each Yb atom beyond its usual error, and divalent YbCl₂ by 0.4, in our tests against measurement.", "With spin–orbit coupling a gap in r²SCAN+rVV10 is usually too narrow, so it needn't be nearer the real one than the gap without."], "structure": {"cell": {"a": 8.013, "c": 7.043}, "sites": [["Sr", "2c", "1/3", "2/3", 0], ["Yb", "1b", 0, 0, 0.5], ["I", "6k", 0.3288, 0, 0.2616]], "relaxed_in": "r²SCAN+rVV10", "before_relaxation": {"source": "a calculated one from the Alexandria database", "space_group": "P-31m", "cell": {"a": 8.151, "c": 7.101}, "sites": [["Sr", "2c", "1/3", "2/3", 0], ["Yb", "1b", 0, 0, 0.5], ["I", "6k", 0.3267, 0, 0.2585]]}}, "values": {"formation_energy_eV_per_atom": -1.826, "energy_above_hull_meV_per_atom": 52, "cohesive_energy_eV_per_atom": 3.48, "band_gap_eV": 1.13, "gap_is_direct": false, "least_direct_gap_eV": 1.15, "density_g_per_cm3": 4.7, "volume_Å3_per_atom": 43.52, "magnetic_order": "none", "formation_energy_with_spin_orbit_eV_per_atom": -1.793, "band_gap_with_spin_orbit_eV": 0.59, "least_direct_gap_with_spin_orbit_eV": 0.59, "dimensions_of_bonding": 3, "is_polar": false, "nearest_neighbours_Å": {"Yb–I": 3.12, "Sr–I": 3.26}, "neighbours": {"Sr": "6 I at 3.26 Å [SrI₆ octahedron]", "Yb": "6 I at 3.12 Å [YbI₆ octahedron, angles 86 to 94°]", "I": "1 Yb at 3.12 Å and 2 Sr at 3.26 Å"}, "lowest_mixture_of_other_formulas": [{"formula": "SrI2", "space_group": "Pnma", "share_of_atoms": 0.667, "formation_energy_eV_per_atom": -1.944, "structure_is_from": "the Materials Project"}, {"formula": "YbI2", "space_group": "P-3m1", "share_of_atoms": 0.333, "formation_energy_eV_per_atom": -1.744, "structure_is_from": "the Materials Project"}], "energy_above_that_mixture_meV_per_atom": 52}, "notes_on_the_results": {"notes": ["Through its 6 I, Sr shares edges with 3 Sr, and corners with 6 Yb. Through its 6 I, Yb shares corners with 12 Sr.", "No moments survive from a start with parallel spins.", "The band gap is indirect, from Γ to M. The least direct gap lies at M. r²SCAN puts ytterbium's filled 4f states too high, so the real gap may be much wider than r²SCAN's."]}, "run_times": {"relaxation_and_ground_state": ["The learned potential PET-MAD, first guess at the structure, which DFT may not use (9 atoms): 8 s on 4 vCPUs (Intel Xeon).", "Our DFT code, r²SCAN+rVV10 single point, 2 runs (9 atoms): 9 s (3×3×3 k-mesh) and 18 s (36 k-points, spin-polarised) on 4 vCPUs (Intel Xeon).", "Our DFT code, r²SCAN+rVV10 relaxation (9 atoms, 36 k-points, 5 steps): 40 s on 4 vCPUs (Intel Xeon).", "Our DFT code, r²SCAN+rVV10 relaxation (9 atoms, 150 k-points, 2 steps): 14 s on 16 vCPUs (Intel Xeon).", "Our DFT code, r²SCAN+rVV10 single point with band energies, 2 runs (9 atoms, 36 k-points): 17 s (bands at 39 k-points) and 18 s (bands at 42 k-points) on 16 vCPUs (Intel Xeon).", "Our DFT code, r²SCAN+rVV10 single point with band energies (9 atoms, 36 k-points, bands at 22 k-points): 34 s on 4 vCPUs (Intel Xeon).", "Our DFT code, r²SCAN+rVV10+SOC single point with band energies, 2 runs (9 atoms, 3×3×3 k-mesh): 18 s (bands at 8 k-points) and 19 s (with a search for the band edges over many further k-points) on 16 vCPUs.", "Together these used 30 vCPU-minutes."]}}